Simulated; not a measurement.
{"formula": "C8H8N2", "space_group": "P2_12_12_1", "property": "electric field gradients and quadrupole couplings", "method": {"name": "r²SCAN+rVV10", "program": "dft", "known_error": "In our tests on 74 crystals, 83 quadrupole couplings of various elements lay typically 10% from the measured ones, and within 25% four times in five, though small ones can be far off."}, "notes": ["The gradients are for atoms at rest. Vzz is the tensor's principal value of largest size. A coupling is the size of eQVzz/h, for the isotope's tabulated quadrupole moment Q (Stone, IAEA, INDC(NDS)-0833, 2021). A site's number counts its element's sites in the structure's order.", "Our tests had no ²H, and no ¹⁴N in a molecule. Where water or a CH₃, NH₃ or NH₄ group turns, a measured coupling is an average, and can be far smaller.", "The remaining notes are on the crystal's structure and ground state.", "In a crystal of molecules, the gap in r²SCAN+rVV10 was typically 35 to 45% narrower than by G₀W₀ in our tests."], "caution": "Some of these results are doubtful; see the notes after them.", "structure": {"cell": {"a": 5.156, "b": 10.479, "c": 11.849}, "sites": [["C", "4a", -0.0037, 0.0328, 0.1587], ["C", "4a", 0.0135, 0.0632, 0.2723], ["C", "4a", 0.0546, 0.2213, 0.7149], ["C", "4a", 0.1112, 0.8009, 0.7209], ["C", "4a", 0.1325, 0.8357, 0.607], ["C", "4a", 0.1618, 0.5065, 0.1404], ["C", "4a", 0.1699, 0.0819, 0.0775], ["C", "4a", 0.2126, 0.1487, 0.3009], ["H", "4a", -0.0016, 0.7985, 0.5447], ["H", "4a", 0.093, 0.4122, 0.1143], ["H", "4a", 0.1567, 0.4684, 0.3684], ["H", "4a", 0.1464, 0.0531, -0.0098], ["H", "4a", 0.2183, 0.1645, 0.7417], ["H", "4a", 0.1831, 0.1935, 0.4787], ["H", "4a", 0.1435, 0.5066, 0.6745], ["H", "4a", 0.1739, 0.5658, 0.0649], ["N", "4a", 0.0133, 0.722, 0.8929], ["N", "4a", 0.2185, 0.8019, 0.9028]], "relaxed_in": "r²SCAN+rVV10", "starting_structure": "a measured one from the Crystallography Open Database"}, "values": {"sites": {"C1": {"Vzz_1e21_V_per_m2": 2.58, "asymmetry": 0.06}, "C2": {"Vzz_1e21_V_per_m2": 2.24, "asymmetry": 0.44}, "C3": {"Vzz_1e21_V_per_m2": -1.65, "asymmetry": 0.9}, "C4": {"Vzz_1e21_V_per_m2": 1.85, "asymmetry": 0.39}, "C5": {"Vzz_1e21_V_per_m2": 2.6, "asymmetry": 0.24}, "C6": {"Vzz_1e21_V_per_m2": 0.79, "asymmetry": 0.52}, "C7": {"Vzz_1e21_V_per_m2": 2.51, "asymmetry": 0.18}, "C8": {"Vzz_1e21_V_per_m2": -2.55, "asymmetry": 0.2}, "H1": {"Vzz_1e21_V_per_m2": 2.87, "asymmetry": 0.07, "isotope": "2H", "quadrupole_coupling_size_MHz": 0.199, "highest_NQR_line_MHz": 0.152}, "H2": {"Vzz_1e21_V_per_m2": 2.78, "asymmetry": 0.03, "isotope": "2H", "quadrupole_coupling_size_MHz": 0.192, "highest_NQR_line_MHz": 0.146}, "H3": {"Vzz_1e21_V_per_m2": 2.82, "asymmetry": 0.08, "isotope": "2H", "quadrupole_coupling_size_MHz": 0.195, "highest_NQR_line_MHz": 0.15}, "H4": {"Vzz_1e21_V_per_m2": 2.9, "asymmetry": 0.07, "isotope": "2H", "quadrupole_coupling_size_MHz": 0.201, "highest_NQR_line_MHz": 0.154}, "H5": {"Vzz_1e21_V_per_m2": 2.92, "asymmetry": 0.08, "isotope": "2H", "quadrupole_coupling_size_MHz": 0.202, "highest_NQR_line_MHz": 0.155}, "H6": {"Vzz_1e21_V_per_m2": 2.59, "asymmetry": 0.22, "isotope": "2H", "quadrupole_coupling_size_MHz": 0.179, "highest_NQR_line_MHz": 0.144}, "H7": {"Vzz_1e21_V_per_m2": 2.81, "asymmetry": 0.03, "isotope": "2H", "quadrupole_coupling_size_MHz": 0.194, "highest_NQR_line_MHz": 0.147}, "H8": {"Vzz_1e21_V_per_m2": 2.78, "asymmetry": 0.05, "isotope": "2H", "quadrupole_coupling_size_MHz": 0.192, "highest_NQR_line_MHz": 0.147}, "N1": {"Vzz_1e21_V_per_m2": -8.83, "asymmetry": 0.64, "Vzz_axis": "at 36° to its shortest bond (to C)", "isotope": "14N", "quadrupole_coupling_size_MHz": 4.37, "highest_NQR_line_MHz": 3.97}, "N2": {"Vzz_1e21_V_per_m2": -6.97, "asymmetry": 0.87, "Vzz_axis": "at 87° to the line to its nearest atom, an H", "isotope": "14N", "quadrupole_coupling_size_MHz": 3.44, "highest_NQR_line_MHz": 3.33}}}, "ground_state": {"method": "r²SCAN+rVV10", "program": "dft", "energy_above_hull_meV_per_atom": 180, "magnetic_order": "none"}, "notes_on_the_results": {"notes": ["By Löwdin's projections, N1's p orbital along the axis of Vzz holds 1.52 electrons, and the two across it 1.13 each on average; N2's p orbital along the axis of Vzz holds 1.55 electrons, and the two across it 1.18 each on average. These counts move charge from anions to cations, so they compare only between sites with like neighbours, and to about 0.03 electron. In our tests such counts followed large changes of a gradient, but not always those of about 10%.", "Where the asymmetry is near 1, Vzz's sign and axis say little.", "The remaining notes are on the crystal's structure and ground state.", "Its volume ends 9% smaller than in the measured structure from which it began. The calculation leaves out thermal and zero-point expansion."]}, "run_times": {"this_property": ["r²SCAN+rVV10 single point with electric field gradients (72 atoms, 72 k-points): 25 s on 16 vCPUs (AMD EPYC).", "r²SCAN+rVV10 single point (72 atoms, 72 k-points): 40 s on 16 vCPUs (AMD EPYC).", "Together these used 17 vCPU-minutes."]}}